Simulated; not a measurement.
{"formula": "CaLaGa", "space_group": "Cmcm", "property": "plasma frequency and Fermi velocity", "method": {"name": "r²SCAN", "program": "The DFT code and BoltzTraP2 26.3.1", "known_error": "In our tests on 28 metals, its plasma frequencies missed the measured ones by 13% in the median and were mostly too high, most of all in the magnets Fe and FeSn, at 1.7 and 2.6 times the measured."}, "notes": ["BoltzTraP2 interpolated the bands from 472 irreducible k-points. The sums over the Fermi surface are at 300 K, without spin–orbit coupling. The plasma frequency is Drude's, unscreened. All electrons are taken to have one mean free path λ, which isn't calculated. Correlations that make electrons heavier are left out.", "These are the figures of the magnetic order that is given, and can change much with that order.", "The remaining notes are on the crystal's structure and ground state.", "r²SCAN can give a metal moments that are too large, or that the real one lacks, and can choose the wrong order."], "structure": {"cell": {"a": 4.551, "b": 20.404, "c": 4.261}, "sites": [["Ca", "4c", 0, 0.1949, 0.25], ["La", "4c", 0, 0.4213, 0.25], ["Ga", "4c", 0, 0.0378, 0.25]], "relaxed_in": "r²SCAN", "starting_structure": "a calculated one from the Alexandria database"}, "values": {"plasma_frequency_eV": 1.94, "rms_fermi_velocity_1e5_m_per_s": 3.04, "resistivity_times_mean_free_path_1e-16_ohm_m2": 44.8, "lowest_plasma_frequency_eV": 1.39, "highest_plasma_frequency_eV": 2.37, "resistivity_times_mean_free_path_along_best_axis_1e-16_ohm_m2": 32.1, "resistivity_times_mean_free_path_along_worst_axis_1e-16_ohm_m2": 78.3, "spin_polarisation_of_current_percent": 40}, "ground_state": {"method": "r²SCAN", "program": "dft", "energy_above_hull_meV_per_atom": 64, "magnetic_order": "ferromagnetic"}, "notes_on_the_results": {"notes": ["The plasma frequency is 2.37 eV along c, 1.91 along a and 1.39 along b, with a root mean square of 1.94.", "The resistivity times λ is 32.1 × 10⁻¹⁶ Ω m² along c, 43.3 along a and 78.3 along b, with a harmonic mean of 44.8.", "The mean plasma frequency is 1.62 eV for the majority spin and 1.06 eV for the minority spin, which add in squares. In these sums the two spins have 0.44 and 0.07 states per eV and atom, with root-mean-square velocities of 2.75 and 4.37 × 10⁵ m/s. With one relaxation time, the current's spin polarisation is 40%, in favour of the majority spin.", "The remaining notes are on the crystal's structure and ground state.", "The crystal lies 64 meV per atom above another structure of this formula, one from Alexandria in space group P6_3/mmc."]}, "run_times": {"this_property": ["r²SCAN single point with band energies, 5 runs (6 atoms, 480 k-points, spin-polarised): from 49 s (bands at 194 k-points) to 3.4 min (bands at 320 k-points) on 16 vCPUs (Intel Xeon), summing to 7.3 min.", "BoltzTraP2, band interpolation and Boltzmann transport, 3 runs (6 atoms, 10 bands): from 4 s (84 irreducible k-points) to 5 s (472 irreducible k-points) on 4 vCPUs (AMD EPYC), summing to 14 s.", "Together these used 2.0 vCPU-hours."]}}